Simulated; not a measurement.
{"formula": "Y3NiIr2Al3", "space_group": "P-62m", "property": "relaxed structure and formation energy", "method": {"name": "r²SCAN", "program": "dft", "known_error": "On alloys and other crystals with few anions or none in our tests, it missed measured formation enthalpies by 0.05 eV per atom and volumes by 1.5% on average. Its competing phases and elements may have used any of our builds. Put on one zero, their energies agreed within 0.13 meV per atom in nine of ten, but about one magnetic run in fifty ended in another state."}, "notes": ["A learned potential took the relaxation's first steps, and DFT finished it. No distortion of lower symmetry was looked for, except any that an order of spins or orbitals brings, so the crystal may be unstable against one.", "The values with spin–orbit coupling rest on a further run, with no atom moved. All the others leave it out.", "The hull is built from a list of measured and predicted phases of these elements, in the same method. Most of those were relaxed by a learned potential and then loosely by DFT, which in a few left the potential's cell as it was.", "In our tests the cohesive energies of 22 transition metals missed by 0.4 eV per atom on average, and a compound carries its elements' errors in proportion.", "The states at the Fermi level are averaged over about 0.1 eV.", "The formation energy is relative to hcp Y (ferromagnetic in r²SCAN, unlike the real metal; the moments lower that metal by about 40 meV per Y atom), ferromagnetic fcc Ni, fcc Ir and fcc Al.", "Our list of phases has no other structure of this formula, so none was compared."], "structure": {"cell": {"a": 6.896, "c": 4.063}, "sites": [["Y", "3f", 0.4094, 0, 0], ["Ni", "1a", 0, 0, 0], ["Ir", "2d", "1/3", "2/3", 0.5], ["Al", "3g", 0.7665, 0, 0.5]], "relaxed_in": "r²SCAN", "before_relaxation": {"source": "a calculated one from the Open Quantum Materials Database", "space_group": "P-62m", "cell": {"a": 6.973, "c": 4.035}, "sites": [["Y", "3f", 0.4086, 0, 0], ["Ni", "1a", 0, 0, 0], ["Ir", "2d", "1/3", "2/3", 0.5], ["Al", "3g", 0.7635, 0, 0.5]]}}, "values": {"formation_energy_eV_per_atom": -0.844, "energy_above_hull_meV_per_atom": 39, "cohesive_energy_eV_per_atom": 5.51, "band_gap_eV": 0.0, "states_at_fermi_level_per_eV_per_atom": 0.58, "unenhanced_sommerfeld_coefficient_mJ_per_K2_per_mol_of_atoms": 1.37, "density_g_per_cm3": 7.85, "volume_Å3_per_atom": 18.59, "magnetic_order": "none", "formation_energy_with_spin_orbit_eV_per_atom": -0.834, "band_gap_with_spin_orbit_eV": 0.0, "states_at_fermi_level_with_spin_orbit_per_eV_per_atom": 0.6, "dimensions_of_bonding": 3, "is_polar": false, "nearest_neighbours_Å": {"Ni–Al": 2.59, "Ir–Al": 2.71, "Y–Ni": 2.82}, "neighbours": {"Y": "1 Ni at 2.82 Å, 4 Ir at 2.91 Å, 6 Al at 3.19 Å and 4 Y at 3.61 Å", "Ni": "6 Al at 2.59 Å and 3 Y at 2.82 Å", "Ir": "3 Al at 2.71 Å and 6 Y at 2.91 Å", "Al": "2 Ni at 2.59 Å, 2 Ir at 2.71 Å, 2 Al at 2.79 Å and 6 Y at 3.19 Å"}, "shortest_distances_of_other_pairs_Å": {"Ir–Ir": 3.98}, "lowest_mixture_of_other_formulas": [{"formula": "Y6Ir5Al7", "space_group": "P6_3/mcm", "share_of_atoms": 0.757, "formation_energy_eV_per_atom": -0.984, "structure_is_by_analogy": true}, {"formula": "Y3Ni6Al2", "space_group": "Im-3m", "share_of_atoms": 0.183, "formation_energy_eV_per_atom": -0.528, "structure_is_from": "the Materials Project"}, {"formula": "Y5Ir3", "space_group": "P4/ncc", "share_of_atoms": 0.032, "formation_energy_eV_per_atom": -0.832, "structure_is_from": "the Materials Project"}, {"formula": "Y2Ni2Al", "space_group": "Immm", "share_of_atoms": 0.028, "formation_energy_eV_per_atom": -0.519, "structure_is_from": "the Materials Project"}], "energy_above_that_mixture_meV_per_atom": 39}, "notes_on_the_results": {"notes": ["No lower state came from starting with parallel spins."]}, "run_times": {"relaxation_and_ground_state": ["The learned potential PET-OMat, first guess at the structure, which DFT may not use (9 atoms): 12 s on 4 vCPUs (AMD EPYC).", "r²SCAN single point, 5 runs (9 atoms): from 7 s (225 k-points, light settings) to 22 s (96 k-points, spin-polarised) on 4 vCPUs (AMD EPYC), summing to 74 s.", "r²SCAN relaxation (9 atoms, 324 k-points, 6 steps): 24 s on 4 vCPUs (AMD EPYC).", "r²SCAN relaxation (9 atoms, 588 k-points, 5 steps): 9 s on 16 vCPUs (AMD EPYC).", "r²SCAN single point with band energies (9 atoms, 360 k-points, bands at 134 k-points): 8 s on 16 vCPUs (AMD EPYC).", "r²SCAN single point with density of states (9 atoms, 175 k-points, 1,400-point k-mesh for the density of states): 14 s on 4 vCPUs (AMD EPYC).", "r²SCAN+SOC single point with density of states (9 atoms, 175 k-points, 1,400-point k-mesh for the density of states): 20 s on 16 vCPUs (AMD EPYC).", "Together these used 18 vCPU-minutes."]}}